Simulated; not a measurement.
{"material": "amorphous SiO₂/largely crystalline HfO₂ with an oxide layer of 75% Ca and 25% Mg", "family": "dipole layers between amorphous silica and largely crystalline hafnia", "design": {"dopant": "Ca", "codopant": "Mg", "share": 25}, "added_cations_1e14_per_cm2": {"Ca": 5.44, "Mg": 1.81}, "method": "Learned potentials made this structure. NEP89 quenched the two films, and PET-MAD relaxed them, and then, with every mass set to 25 u, melted the middle of the stack at 5000 K, held it at 3200 K for 4.5 ps, cooled it to 1400 K in 9 ps and then to 100 K, and relaxed it. r²SCAN at 500 eV (PAW, Γ point, dipole correction) then relaxed it for up to 12 steps, towards 0.12 eV/Å. Atoms tagged 0 stayed where the potentials put them, and those tagged 2 moved as one body. The undoped stacks' and crystalline oxides' values were calculated beforehand in the DFT code, with the same PAW files. A threshold shift is the vacuum step of a blank, which is the same stack with a layer of HfO₂, less this stack's.", "check_against_measurements": "This method missed its check: for six elements, differences between mean shifts were 0.32 V off, where 0.25 was allowed and predicting no change gives 0.44. That supports a large change's direction, and not its size. The other quantities are unchecked. No measured shift was compared for Ca.", "limits": "There is no silicon channel, gate metal or fixed charge, and the layer was put at the interface by hand. The potentials have no explicit long-range electrostatics. PET-MAD's energies favour large dipoles more than r²SCAN's do, so it probably exaggerates differences between layers. The slab's free faces can set its gap. The melt's height is fixed by an assumed volume for each oxide, which the added thickness mostly repeats.", "note": "This is one small glass. Its step scatters from glass to glass by 0.6 to 1.2 V, depending on the layer, so only the mean of many is a prediction. A state's shares are as the DFT code divides it among the atoms, and another division would give other shares.", "zero_of_the_shifts": "The blank only adds HfO₂ to HfO₂, which should shift nothing, yet its vacuum step lies 0.26 ± 0.05 V from that of the stack with no layer, for an unknown cause. So the zero of these shifts is unsure by about that much, and those from the blank were mostly more negative than the measured ones.", "threshold_shift_of_all_cells_V": {"mean": -0.756, "standard_error": 0.079, "cells": 127, "mean_from_the_stack_with_no_layer": -0.495}, "r2SCAN": {"vacuum_step_hafnia_less_silica_eV": -0.424, "slab_gap_eV": 4.442, "highest_filled_state_shares": {"O": 0.95, "Si": 0.0, "Hf": 0.05, "Mg": 0.0, "Ca": 0.0}, "lowest_empty_state_shares": {"O": 0.67, "Si": 0.2, "Hf": 0.04, "Mg": 0.01, "Ca": 0.08}, "threshold_shift_V": -1.5, "largest_force_left_eV_per_angstrom": 0.175, "dopants": {"Ca": {"effective_coordination_number": 5.31, "oxygen_bond_angstrom": 2.372, "share_of_its_oxygens_on_Si": 0.68, "share_of_its_oxygens_on_Hf": 0.4}, "Mg": {"effective_coordination_number": 4.5, "oxygen_bond_angstrom": 2.055, "share_of_its_oxygens_on_Si": 0.0, "share_of_its_oxygens_on_Hf": 1.0}}, "Si_O_Si_bridges": 43, "oxygens_on_one_Si": 10, "O_O_bonds": 0}, "structure_from_the_learned_potentials": {"cell_angstrom": [10.5, 10.5, 28.0], "elements": "O O O O O Si O Si O O O O Si O Si O Si O Si O O O O Si O Si Si Si O Si O O O Si O Si Si O Si Si O O Si O O Si O Si O O O O O O O Si Si O O O O Si O O O O O O Si O O Si O O O O Hf O Hf Hf Hf Hf O O O O O O O Hf O O O O O O Hf O Hf Hf O O O O O O Hf O O O O Hf O Hf O O O Hf O Hf O O O O Hf O O O O O Hf Hf Hf O O Hf Hf O O Hf O Hf Hf Hf Mg Ca O O Mg Ca O O Ca O Ca O Ca O O Ca", "tags": "1110100010101001100111111110100100011111110100100011001110100000010000101121112222212122212111212212111121221121212122222211221222121111121121121111111111111111", "positions_angstrom": [[4.298, 1.653, 10.305], [2.52, 7.656, 9.706], [5.421, 6.102, 11.18], [7.817, 4.798, 7.822], [10.316, 4.259, 12.002], [1.522, 1.25, 6.072], [5.402, 3.393, 7.565], [4.64, 0.647, 6.203], [5.651, 10.019, 12.753], [2.52, 8.545, 5.252], [4.146, 4.498, 9.658], [1.077, 5.396, 6.552], [4.436, 0.449, 9.304], [9.558, 6.74, 7.784], [8.636, 4.002, 6.666], [9.345, 1.007, 9.076], [2.567, 7.877, 11.345], [3.071, 0.876, 5.958], [10.462, 2.067, 8.425], [3.91, 8.622, 11.808], [1.379, 8.918, 11.731], [7.447, 6.655, 9.493], [3.173, 10.372, 13.719], [9.49, 5.601, 11.528], [1.411, 2.243, 12.366], [10.317, 8.709, 12.044], [4.218, 9.212, 13.336], [1.106, 8.886, 5.969], [7.933, 5.763, 11.899], [4.436, 5.568, 5.57], [0.708, 10.421, 5.509], [0.506, 2.814, 9.843], [4.964, 9.688, 5.569], [10.241, 6.297, 6.364], [1.336, 2.779, 5.466], [6.248, 9.649, 11.261], [6.392, 3.463, 13.285], [7.439, 0.299, 11.125], [4.931, 4.538, 11.151], [8.968, 0.439, 10.558], [2.365, 6.482, 12.085], [9.662, 5.371, 9.916], [2.011, 4.146, 6.098], [9.581, 9.463, 10.795], [1.316, 8.785, 7.596], [4.153, 4.334, 8.05], [3.756, 4.196, 12.176], [5.995, 3.208, 6.041], [0.04, 7.7, 5.586], [4.352, 5.691, 7.191], [10.116, 7.022, 12.05], [9.998, 9.269, 13.507], [7.597, 3.036, 5.935], [9.241, 5.176, 5.697], [2.97, 10.208, 9.14], [0.169, 2.666, 11.5], [6.907, 6.693, 11.02], [9.753, 3.099, 7.407], [6.969, 8.22, 11.487], [5.626, 4.54, 5.176], [3.855, 8.33, 7.49], [4.02, 8.399, 5.861], [4.667, 7.1, 5.124], [5.421, 1.825, 5.437], [1.115, 1.322, 7.617], [5.433, 9.764, 9.902], [2.792, 3.655, 7.452], [5.012, 0.698, 7.787], [2.661, 8.774, 8.513], [3.067, 4.83, 5.056], [6.222, 3.696, 11.626], [8.626, 5.834, 8.752], [7.438, 0.313, 17.251], [7.33, 2.836, 17.028], [2.241, 2.049, 22.942], [2.411, 8.352, 18.28], [3.957, 9.55, 18.837], [9.341, 8.299, 18.917], [7.49, 8.447, 22.515], [2.239, 5.861, 21.42], [0.49, 8.448, 22.518], [0.49, 3.196, 22.517], [7.491, 6.974, 21.127], [0.366, 7.711, 16.908], [0.49, 9.698, 20.933], [1.977, 2.315, 15.61], [0.491, 1.725, 21.128], [5.741, 7.302, 22.941], [0.491, 4.448, 20.935], [8.022, 4.201, 15.486], [9.238, 9.741, 22.889], [5.574, 8.417, 18.705], [2.229, 5.614, 19.243], [9.106, 3.03, 18.973], [9.239, 2.049, 22.941], [9.284, 0.313, 19.188], [3.991, 8.447, 22.519], [7.489, 1.724, 21.127], [5.773, 1.62, 17.711], [5.739, 5.86, 21.419], [7.441, 5.349, 17.19], [4.237, 2.952, 17.226], [5.808, 5.588, 19.315], [6.144, 4.692, 14.326], [2.24, 7.3, 22.944], [0.494, 5.089, 17.382], [5.739, 0.611, 21.417], [9.24, 7.3, 22.943], [5.766, 0.371, 19.313], [2.166, 0.302, 19.159], [3.988, 4.446, 20.936], [0.463, 9.468, 18.507], [7.49, 9.698, 20.932], [2.087, 6.491, 17.358], [3.988, 9.697, 20.934], [0.112, 0.034, 16.866], [2.238, 9.742, 22.892], [2.239, 0.612, 21.418], [0.49, 6.975, 21.128], [9.24, 0.612, 21.416], [5.74, 2.051, 22.942], [5.739, 4.492, 22.894], [9.564, 2.894, 15.769], [9.155, 5.592, 19.26], [7.49, 3.196, 22.518], [3.99, 1.724, 21.129], [5.792, 3.038, 19.164], [3.99, 6.973, 21.131], [7.488, 4.448, 20.934], [2.237, 4.491, 22.894], [7.453, 4.19, 18.863], [9.24, 5.861, 21.419], [7.504, 9.362, 18.697], [2.485, 3.143, 19.021], [4.454, 8.007, 14.327], [2.539, 1.788, 17.452], [4.124, 4.379, 18.775], [9.239, 4.49, 22.891], [4.105, 0.357, 17.285], [9.229, 1.591, 17.463], [5.74, 9.742, 22.891], [0.539, 3.933, 18.976], [9.146, 6.706, 17.524], [3.99, 3.196, 22.519], [5.896, 6.774, 17.672], [2.05, 4.759, 10.816], [4.061, 5.886, 17.306], [5.614, 2.103, 13.63], [0.813, 3.955, 15.733], [3.702, 1.771, 12.46], [9.258, 5.76, 15.399], [0.597, 2.299, 17.835], [0.266, 7.188, 14.641], [7.56, 7.891, 17.25], [1.152, 0.627, 14.421], [7.947, 3.094, 13.656], [7.447, 0.854, 13.566], [1.937, 5.802, 15.369], [9.47, 1.578, 11.636], [3.905, 5.857, 14.139]]}, "structure_after_r2SCAN": {"cell_angstrom": [10.5, 10.5, 28.0], "elements": "O O O O O Si O Si O O O O Si O Si O Si O Si O O O O Si O Si Si Si O Si O O O Si O Si Si O Si Si O O Si O O Si O Si O O O O O O O Si Si O O O O Si O O O O O O Si O O Si O O O O Hf O Hf Hf Hf Hf O O O O O O O Hf O O O O O O Hf O Hf Hf O O O O O O Hf O O O O Hf O Hf O O O Hf O Hf O O O O Hf O O O O O Hf Hf Hf O O Hf Hf O O Hf O Hf Hf Hf Mg Ca O O Mg Ca O O Ca O Ca O Ca O O Ca", "tags": "1110100010101001100111111110100100011111110100100011001110100000010000101121112222212122212111212212111121221121212122222211221222121111121121121111111111111111", "positions_angstrom": [[4.32, 1.623, 10.37], [2.473, 7.657, 9.662], [5.554, 5.91, 11.235], [7.817, 4.798, 7.822], [10.344, 4.19, 11.934], [1.522, 1.25, 6.072], [5.402, 3.393, 7.565], [4.64, 0.647, 6.203], [5.688, 9.907, 12.68], [2.52, 8.545, 5.252], [4.233, 4.425, 9.661], [1.077, 5.396, 6.552], [4.458, 0.451, 9.329], [9.558, 6.74, 7.784], [8.636, 4.002, 6.666], [9.315, 1.022, 8.989], [2.549, 7.742, 11.283], [3.071, 0.876, 5.958], [10.462, 2.067, 8.425], [3.941, 8.351, 11.789], [1.396, 8.776, 11.887], [7.455, 6.655, 9.482], [3.225, 10.138, 13.619], [9.563, 5.547, 11.444], [1.594, 2.376, 12.162], [10.259, 8.683, 11.848], [4.328, 9.038, 13.26], [1.106, 8.886, 5.969], [8.018, 5.683, 11.857], [4.436, 5.568, 5.57], [0.708, 10.421, 5.509], [0.526, 2.827, 9.776], [4.964, 9.688, 5.569], [10.241, 6.297, 6.364], [1.336, 2.779, 5.466], [6.339, 9.608, 11.213], [6.786, 3.079, 13.009], [7.586, 0.18, 11.084], [5.131, 4.325, 11.092], [9.073, 0.33, 10.437], [2.246, 6.305, 11.892], [9.656, 5.273, 9.848], [2.011, 4.146, 6.098], [9.734, 9.348, 10.451], [1.316, 8.785, 7.596], [4.153, 4.334, 8.05], [4.064, 4.038, 12.239], [5.995, 3.208, 6.041], [0.04, 7.7, 5.586], [4.352, 5.691, 7.191], [10.113, 7.026, 11.831], [9.709, 9.432, 13.142], [7.597, 3.036, 5.935], [9.241, 5.176, 5.697], [2.996, 10.196, 9.159], [0.225, 2.617, 11.414], [6.977, 6.621, 11.024], [9.753, 3.099, 7.407], [7.003, 8.149, 11.473], [5.626, 4.54, 5.176], [3.855, 8.33, 7.49], [4.02, 8.399, 5.861], [4.667, 7.1, 5.124], [5.421, 1.825, 5.437], [1.115, 1.322, 7.617], [5.475, 9.756, 9.888], [2.792, 3.655, 7.452], [5.012, 0.698, 7.787], [2.661, 8.774, 8.513], [3.067, 4.83, 5.056], [6.424, 3.407, 11.396], [8.626, 5.834, 8.752], [8.083, 0.228, 16.233], [8.095, 2.759, 16.299], [2.932, 1.99, 22.082], [3.102, 8.273, 17.513], [4.657, 9.483, 17.98], [10.009, 8.243, 18.056], [8.181, 8.388, 21.655], [2.93, 5.802, 20.56], [1.181, 8.389, 21.658], [1.181, 3.138, 21.657], [8.182, 6.915, 20.267], [1.092, 7.64, 16.107], [1.18, 9.64, 20.073], [2.695, 2.205, 14.764], [1.182, 1.667, 20.268], [6.432, 7.243, 22.081], [1.182, 4.39, 20.075], [8.748, 4.055, 14.732], [9.929, 9.682, 22.029], [6.27, 8.356, 17.849], [2.937, 5.526, 18.402], [9.835, 2.978, 18.194], [9.93, 1.99, 22.081], [9.893, 0.244, 18.341], [4.682, 8.388, 21.658], [8.18, 1.665, 20.267], [6.445, 1.587, 16.84], [6.43, 5.802, 20.559], [8.167, 5.283, 16.357], [4.923, 2.905, 16.362], [6.506, 5.528, 18.452], [6.756, 4.424, 13.947], [2.931, 7.241, 22.084], [1.108, 5.035, 16.612], [6.43, 0.552, 20.557], [9.931, 7.241, 22.083], [6.497, 0.318, 18.421], [2.852, 0.236, 18.282], [4.679, 4.388, 20.076], [1.17, 9.354, 17.683], [8.18, 9.639, 20.072], [2.769, 6.419, 16.584], [4.679, 9.638, 20.074], [0.723, -0.066, 16.079], [2.928, 9.683, 22.032], [2.93, 0.553, 20.558], [1.181, 6.916, 20.268], [9.931, 0.553, 20.556], [6.431, 1.992, 22.082], [6.43, 4.434, 22.034], [10.289, 2.684, 14.913], [9.792, 5.567, 18.426], [8.181, 3.137, 21.658], [4.681, 1.666, 20.268], [6.471, 2.981, 18.308], [4.68, 6.914, 20.271], [8.179, 4.389, 20.074], [2.928, 4.433, 22.034], [8.158, 4.14, 18.045], [9.931, 5.802, 20.559], [8.179, 9.311, 17.806], [3.193, 3.052, 18.168], [4.676, 7.885, 14.292], [3.249, 1.697, 16.602], [4.83, 4.294, 17.934], [9.93, 4.431, 22.031], [4.815, 0.29, 16.435], [9.914, 1.539, 16.714], [6.431, 9.683, 22.031], [1.262, 3.84, 18.149], [9.836, 6.642, 16.684], [4.681, 3.137, 21.659], [6.599, 6.714, 16.831], [2.268, 4.346, 10.981], [4.77, 5.792, 16.443], [5.984, 1.849, 13.647], [1.49, 3.82, 14.951], [3.905, 1.699, 12.74], [9.985, 5.609, 14.55], [1.297, 2.235, 16.96], [1.115, 6.95, 13.863], [8.244, 7.844, 16.366], [1.187, 0.57, 13.931], [8.341, 2.662, 13.173], [7.828, 0.321, 13.758], [2.613, 5.554, 14.715], [9.792, 1.318, 11.516], [4.712, 5.621, 14.024]]}, "run_times": ["melt and quench of 2 cells with the learned potential PET-MAD, 64 runs (160 atoms): 1,933 to 5,438 s each on 4 vCPUs (AMD EPYC, Intel Xeon).", "r²SCAN relaxation, 127 runs (160 atoms): 93 to 488 s each on 16 vCPUs (AMD EPYC, Intel Xeon).", "HSE06 single point, 4 runs (160 atoms): 426 to 916 s each on 16 vCPUs (AMD EPYC, Intel Xeon)."]}